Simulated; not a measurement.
{"formula": "BaGaGe", "space_group": "P-6m2", "property": "electric field gradients and quadrupole couplings", "method": {"name": "r²SCAN", "program": "dft", "known_error": "In our tests on 74 crystals, 83 quadrupole couplings of various elements lay typically 10% from the measured ones, and within 25% four times in five, though small ones can be far off."}, "notes": ["The gradients are for atoms at rest. Vzz is the tensor's principal value of largest size. A coupling is the size of eQVzz/h, for the isotope's tabulated quadrupole moment Q (Stone, IAEA, INDC(NDS)-0833, 2021)."], "caution": "Some of these results are doubtful; see the notes after them.", "values": {"sites": {"Ba": {"Vzz_1e21_V_per_m2": -0.09, "asymmetry": 0.0, "isotope": "137Ba", "quadrupole_coupling_size_MHz": 0.532, "highest_NQR_line_MHz": 0.266}, "Ga": {"Vzz_1e21_V_per_m2": -1.54, "asymmetry": 0.0, "Vzz_axis": "along c", "isotope": "69Ga", "quadrupole_coupling_size_MHz": 6.37, "highest_NQR_line_MHz": 3.18}, "Ge": {"Vzz_1e21_V_per_m2": -6.01, "asymmetry": 0.0, "isotope": "73Ge", "quadrupole_coupling_size_MHz": 28.5, "highest_NQR_line_MHz": 4.75}}}, "structure": {"cell": {"a": 4.322, "c": 5.136}, "sites": [["Ba", "1a", 0, 0, 0], ["Ga", "1d", "1/3", "2/3", 0.5], ["Ge", "1f", "2/3", "1/3", 0.5]], "relaxed_in": "r²SCAN", "starting_structure": "a calculated one from the Materials Project"}, "ground_state": {"method": "r²SCAN", "program": "dft", "energy_above_hull_meV_per_atom": 9, "magnetic_order": "none"}, "notes_on_the_results": {"notes": ["By Löwdin's projections, Ga's p orbital along the axis of Vzz holds 0.85 electrons, and the two across it 0.68 each on average. These counts move charge from anions to cations, so they compare only between sites with like neighbours, and to about 0.03 electron. In our tests an imbalance of under 0.2 electron followed the gradient poorly.", "At Ba and Ge, a coarser mesh of k-points may change the gradient by up to a quarter, or by 0.04 × 10²¹ V/m² where it is small.", "The remaining notes are on the crystal's structure and ground state.", "The crystal lies 9 meV per atom above another structure of this formula, one from the Materials Project in space group P6_3/mmc."]}, "run_times": {"this_property": ["r²SCAN single point with electric field gradients (3 atoms, 14,872 k-points): 15 s on 16 vCPUs (AMD EPYC).", "r²SCAN single point with electric field gradients (3 atoms, 5,776 k-points): 28 s on 4 vCPUs (AMD EPYC).", "r²SCAN single point (3 atoms, 2,925 k-points): 17 s on 4 vCPUs (AMD EPYC).", "Together these used 7.0 vCPU-minutes."]}}